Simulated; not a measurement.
{"compound": "Fe2(hmds)2(NHtBu)2", "formula": "C20H56Fe2N4Si4", "g_per_mol": 576.7, "ligands_with_charges_guessed_from_their_bond_lengths": {"hmds": "C[Si](C)(C)[N-][Si](C)(C)C, bound by 1 N", "NHtBu": "CC(C)(C)[NH-], bound by 1 N to 2 metal atoms"}, "crystal": "The start is a measured structure (at 200 K, Xu-Dong Chen et al., 2012, doi:10.1021/ic301868m; COD 4331174). Some of its sites were disordered, and only one of each was kept. As it's used here, it's in P2_1/c and is made of molecules, with 2 C20H56Fe2N4Si4 in a primitive cell.", "method": "Plane-wave PAW DFT in VASP 6.6.1, at 520 eV, without spin–orbit coupling. rev-vdW-DF2 relaxed the crystal, with its cell and in its starting symmetry unless a mode at Γ proved clearly unstable, and the free molecule. r²SCAN-D4, r²SCAN+rVV10 and, in all but the dearest crystals, PBE0-D4 are single points on those structures. The compound is taken to stay this crystal and to evaporate whole: melting, other crystal forms, the loss of a ligand and decomposition weren't calculated, so a value doesn't show that it can be sublimed. Each molecule is in a cube that keeps it over 9 Å from its images, with a dipole correction. The crystal's k-mesh is 2×2×1 for its energies, in a primitive cell of 9.3×11.5×15.7 Å, and repeats over at least 10.5 Å for its relaxation. PBE0's exact exchange is cut off at 7 Å in both phases. No other size of molecule was tried in the vapour. Its vibrations weren't calculated, so it has no vapour pressure, and the crystal's stability is untested.", "known_errors": ["In a check against measurements, rev-vdW-DF2 met our marks for enthalpies and temperatures, but missed our mark for changes between like compounds. They're mostly halides, carbonyls, cyclopentadienyls and β-diketonates, with no amide or alkoxide. Some vibrations, single points and gases' shapes were redone after its first scores.", "On 69 measured crystals the enthalpy's mean error was 13% in rev-vdW-DF2, 13% in r²SCAN-D4, 19% in r²SCAN+rVV10 and 11% in PBE0-D4, with biases of +8%, +3%, +17% and +3%. Part of that is the measurements', as two of one compound differ by 13% on average, in the 39 that have several. In rev-vdW-DF2 the change between 92 like pairs was off by 14 kJ/mol (81% of its mean size), with the right sign in 40 of the 53 changes of 10 kJ/mol or more.", "On 29, the kelvins at which a measured pressure is reached were off by 8%, 12%, 8% and 12%, in that order of methods, and the pressures by a mean 1.0, 1.6, 1.0 and 1.7 powers of ten. For the 16 metal-organics, hypothetical packings included, log10 of the calculated pressure over the measured one averaged +1.2, +1.9, +0.1 and +2.4, and 9 M(acac)3's entropies of sublimation were 12 to 20% too high, which r²SCAN+rVV10's high enthalpies offset.", "Hypothetical packings were off by 24% in 25 enthalpies and 15% in 6 temperatures, in rev-vdW-DF2. The worst temperature, ZrBr4's, was off by -44%.", "A second DFT program, our DFT code, repeated 44 early crystals' static energies on the same structures. It differed by a mean 1.5% in r²SCAN+rVV10, but was always lower in rev-vdW-DF2: by 4 to 7% for compounds with carbon, and by up to 18% for halides.", "In small crystals, 680 eV (six tested) or finer grids (five) moved the static energies by 0.6% at most. Another 3 Å on the least vacuum and the mesh's least repeat (eleven) moved them by up to 0.3%, or 2% in SbI3. A larger cell for the vibrations moved six crystals' entropies by up to 1.6%, and their lowest optical modes by up to 7%, but in 39 whose first cell had forces of over 0.04 eV/Å it moved the entropy by up to 6%, and in 17 of those a low mode by 10 to 58%. ", "For a random 30 early molecules of over 35 atoms, a longer search of the gas's shapes, from another seed, gained at most 0.6 kJ/mol (0.3% of the static energy). "], "spin": {"net_unpaired_electrons": "0 (opposed spins)", "about": "The lowest that was found in r²SCAN, for the molecule in its starting shape. It's held in both phases, with the crystal's molecules parallel. The others may differ in a metal's own spin, and so needn't be a ladder of couplings. The monomer's spin was chosen separately.", "others_in_kJ_per_mol_above_it": {"8": 45, "2 (partly opposed)": 93, "6": 102, "4": 142, "10": 387, "0": 424}}, "sublimation": [{"change": "Fe2(hmds)2(NHtBu)2, crystal → Fe2(hmds)2(NHtBu)2, gas", "static_energy_kJ_per_mol": {"rev-vdW-DF2": 144.4, "r²SCAN-D4": 126.2, "r²SCAN+rVV10": 144.1, "PBE0-D4": 122.5, "range": "21.9 kJ/mol, 16% of their mean size"}, "enthalpy_at_298_K_kJ_per_mol_guessed_as_2RT_less": {"rev-vdW-DF2": 139.5, "r²SCAN-D4": 121.2, "r²SCAN+rVV10": 139.1, "PBE0-D4": 117.6, "range": "21.9 kJ/mol, 17% of their mean size"}}, {"change": "1/2 Fe2(hmds)2(NHtBu)2, crystal → FeC10H28N2Si2 (the monomer), gas", "static_energy_kJ_per_mol": {"rev-vdW-DF2": 199.6, "r²SCAN-D4": 195.3, "r²SCAN+rVV10": 206.5, "PBE0-D4": 177.9, "range": "28.6 kJ/mol, 15% of their mean size"}, "enthalpy_at_298_K_kJ_per_mol_guessed_as_2RT_less": {"rev-vdW-DF2": 194.7, "r²SCAN-D4": 190.3, "r²SCAN+rVV10": 201.6, "PBE0-D4": 173.0, "range": "28.6 kJ/mol, 15% of their mean size"}}], "parts_of_the_first_static_energy_kJ_per_mol": {"parting_the_rigid_molecules_in_rev-vdW-DF2": 149.3, "their_relaxing_in_the_gas_in_rev-vdW-DF2": -4.9, "the_D4_term_of_r²SCAN-D4": 96.2, "the_D4_term_of_PBE0-D4": 145.8}, "in_rev-vdW-DF2": {"mean_bonds_Å": {"measured": {"Fe–N": 1.974, "Fe to Fe (bridged, and perhaps no bond)": 2.679}, "relaxed_crystal": {"Fe–N": 1.943, "Fe to Fe (bridged, and perhaps no bond)": 2.448}, "gas": {"Fe–N": 1.943, "Fe to Fe (bridged, and perhaps no bond)": 2.448}}, "crystal": {"density_g_per_cm3": 1.158, "short_contacts_between_molecules_Å": {"C···H": 2.73, "H···H": 2.39, "C···C": 3.62}, "space_group": "P2_1/c", "hall_symbol": "-P 2ybc", "cell_Å_and_degrees": [11.49, 9.341, 15.74, 90.0, 101.787, 90.0], "fractional_sites": "Fe 0.0855 0.5751 0.0308; Si 0.2525 0.8335 0.0357; Si 0.3299 0.5763 0.1571; N 0.2263 0.6704 0.0817; N 0.9620 0.4981 0.0891; C 0.7801 0.5048 0.1499; C 0.9595 0.6505 0.2164; C 0.8388 0.7159 0.0699; C 0.8852 0.5922 0.1313; C 0.4011 0.8376 0.0022; C 0.2472 0.9877 0.1124; C 0.1362 0.8700 0.9345; C 0.4131 0.6976 0.2447; C 0.2569 0.4330 0.2131; C 0.4424 0.4851 0.1038; H 0.7221 0.5724 0.1810; H 0.7270 0.4609 0.0893; H 0.8117 0.4153 0.1944; H 0.9050 0.7204 0.2491; H 0.9934 0.5623 0.2612; H 0.0363 0.7119 0.2037; H 0.9129 0.7823 0.0573; H 0.7887 0.6751 0.0073; H 0.7790 0.7845 0.0988; H 0.4107 0.9384 0.9678; H 0.4763 0.8310 0.0583; H 0.4100 0.7485 0.9580; H 0.1592 0.9955 0.1300; H 0.2646 0.0898 0.0819; H 0.3142 0.9764 0.1731; H 0.1544 0.9744 0.9070; H 0.0452 0.8745 0.9471; H 0.1379 0.7884 0.8842; H 0.4784 0.6363 0.2922; H 0.3521 0.7507 0.2804; H 0.4624 0.7817 0.2176; H 0.3251 0.3793 0.2626; H 0.2146 0.3495 0.1674; H 0.1894 0.4782 0.2462; H 0.3998 0.4067 0.0547; H 0.4904 0.5626 0.0709; H 0.5084 0.4269 0.1521; H 0.9955 0.4177 0.1319"}, "gas": {"Fe2(hmds)2(NHtBu)2": {"search": "The learned potential OrbMol-v2 relaxed 40 shaken starts, with any groups turned, and no other isomer tried. DFT relaxed the shape that it has in the crystal's start, and the potential's lowest. They ended within 0.3 kJ/mol.", "ligand_atoms_at_bonding_distance": "Fe has 3 N (×2)", "dipole_D": 0.0, "structure_Å": "Fe 0.880 0.457 0.717; Fe -0.880 -0.457 -0.717; Si 2.893 0.095 3.018; Si 2.692 2.806 1.537; Si -2.893 -0.095 -3.018; Si -2.692 -2.806 -1.537; N 2.227 1.157 1.816; N -2.227 -1.157 -1.816; N 0.941 0.119 -1.230; N -0.941 -0.119 1.230; C 1.507 -1.045 -3.331; C 3.318 -0.104 -1.854; C 1.995 -2.102 -1.108; C -1.507 1.045 3.331; C -3.318 0.104 1.854; C -1.995 2.102 1.108; C 1.940 -0.781 -1.881; C -1.940 0.781 1.881; C 3.156 0.975 4.668; C 4.543 -0.618 2.445; C 1.739 -1.364 3.354; C 4.564 3.035 1.628; C 2.153 3.386 -0.180; C 1.882 3.956 2.795; C -3.156 -0.975 -4.668; C -4.543 0.618 -2.445; C -1.739 1.364 -3.354; C -4.564 -3.035 -1.628; C -2.153 -3.386 0.180; C -1.882 -3.956 -2.795; H 2.221 -1.716 -3.834; H 0.508 -1.508 -3.357; H 1.468 -0.103 -3.903; H 4.078 -0.751 -2.320; H 3.296 0.847 -2.412; H 3.622 0.110 -0.818; H 2.296 -1.928 -0.061; H 1.010 -2.596 -1.110; H 2.726 -2.785 -1.568; H -2.221 1.716 3.834; H -0.508 1.508 3.357; H -1.468 0.103 3.903; H -4.078 0.751 2.320; H -3.296 -0.847 2.412; H -3.622 -0.110 0.818; H -2.296 1.928 0.061; H -1.010 2.596 1.110; H -2.726 2.785 1.568; H 3.569 0.275 5.413; H 3.856 1.821 4.585; H 2.204 1.364 5.064; H 4.423 -1.177 1.502; H 4.958 -1.311 3.196; H 5.288 0.174 2.269; H 2.193 -2.030 4.108; H 1.554 -1.970 2.451; H 0.767 -1.029 3.748; H 4.831 4.088 1.437; H 5.076 2.417 0.872; H 4.972 2.765 2.615; H 2.446 4.440 -0.324; H 1.060 3.328 -0.319; H 2.633 2.795 -0.976; H 0.783 3.882 2.743; H 2.184 3.708 3.824; H 2.157 5.007 2.606; H -3.569 -0.275 -5.413; H -3.856 -1.821 -4.585; H -2.204 -1.364 -5.064; H -4.423 1.177 -1.502; H -4.958 1.311 -3.196; H -5.288 -0.174 -2.269; H -2.193 2.030 -4.108; H -1.554 1.970 -2.451; H -0.767 1.029 -3.748; H -4.831 -4.088 -1.437; H -5.076 -2.417 -0.872; H -4.972 -2.765 -2.615; H -2.446 -4.440 0.324; H -1.060 -3.328 0.319; H -2.633 -2.795 0.976; H -0.783 -3.882 -2.743; H -2.157 -5.007 -2.606; H -2.184 -3.708 -3.824; H 0.912 1.003 -1.757; H -0.912 -1.003 1.757"}, "FeC10H28N2Si2 (the monomer)": {"search": "The learned potential OrbMol-v2 relaxed 40 shaken starts, with its groups turned and its ligands swung about the metal. DFT relaxed the shape that it has in the crystal's start, and the potential's lowest. They ended within 0.3 kJ/mol.", "net_unpaired_electrons": 4, "ligand_atoms_at_bonding_distance": "Fe has 2 N", "dipole_D_in_r²SCAN": 1.08, "structure_Å": "Fe 0.040 0.770 -0.422; Si -1.297 -1.965 -0.307; Si -0.613 -0.400 2.315; N 0.789 2.112 -1.438; N -0.675 -0.614 0.591; C 2.846 3.457 -1.532; C 2.923 0.949 -1.501; C 2.077 2.150 -3.538; C 2.143 2.171 -2.000; C -2.954 -2.553 0.374; C -0.092 -3.413 -0.292; C -1.548 -1.420 -2.098; C -0.083 -1.979 3.199; C 0.654 0.948 2.696; C -2.283 0.139 2.999; H 0.263 2.957 -1.682; H 3.867 3.526 -1.941; H 2.287 4.346 -1.867; H 2.904 3.483 -0.434; H 3.950 0.945 -1.898; H 2.987 0.954 -0.399; H 2.432 0.015 -1.822; H 1.580 1.231 -3.885; H 1.501 3.012 -3.910; H 3.085 2.195 -3.983; H -3.354 -3.379 -0.236; H -2.863 -2.922 1.409; H -3.697 -1.740 0.371; H 0.888 -3.111 -0.696; H -0.467 -4.249 -0.906; H 0.071 -3.792 0.729; H -1.887 -2.270 -2.713; H -0.617 -1.043 -2.556; H -2.310 -0.628 -2.180; H -0.010 -1.807 4.285; H 0.901 -2.326 2.844; H -0.805 -2.797 3.043; H 0.665 1.173 3.775; H 0.430 1.895 2.174; H 1.673 0.638 2.412; H -2.614 1.080 2.532; H -3.059 -0.619 2.807; H -2.234 0.300 4.088"}}}, "doubts": ["Some of these results are doubtful; see the notes after them."], "notes_on_the_results": {"doubts": ["In the relaxed crystal Fe to Fe (bridged, and perhaps no bond) is over 4% from the measured length, so the spin, the functional or the measured structure may be wrong."]}, "run_times": ["r²SCAN single point on a molecule, to choose its spin, in VASP, 7 runs (86 atoms): 110 to 477 s each on 32 vCPUs (AMD EPYC, Intel Xeon).", "rev-vdW-DF2 relaxation of a crystal and its cell in VASP (172 atoms): 3,982 s on 16 vCPUs (Intel Xeon).", "single points on a crystal, up to r²SCAN+rVV10, in VASP (172 atoms): 1,173 s on 16 vCPUs (Intel Xeon).", "single points on a crystal, up to PBE0, in VASP (172 atoms): 4,750 s on 32 vCPUs (Intel Xeon).", "rev-vdW-DF2 single point on a molecule in its crystal's shape, in VASP (86 atoms): 443 s on 32 vCPUs (AMD EPYC).", "a search of a molecule's shapes, with the learned potential OrbMol-v2, 3 runs (43 to 86 atoms): 138 to 358 s each on 8 vCPUs (AMD EPYC, Intel Xeon).", "rev-vdW-DF2 relaxation of a molecule in VASP, 2 runs (86 atoms): 2,293 to 5,581 s each on 32 vCPUs (AMD EPYC).", "single points on a molecule, up to r²SCAN+rVV10, in VASP (86 atoms): 1,372 s on 32 vCPUs (Intel Xeon).", "single points on a molecule, up to PBE0, in VASP (86 atoms): 1,115 s on 32 vCPUs (Intel Xeon).", "r²SCAN single point on a molecule, to choose its spin, in VASP, 3 runs (43 atoms): 127 to 207 s each on 16 vCPUs (AMD EPYC).", "rev-vdW-DF2 relaxation of a molecule in VASP, 2 runs (43 atoms): 4,066 to 4,402 s each on 16 vCPUs (AMD EPYC, Intel Xeon).", "single points on a molecule, up to r²SCAN+rVV10, in VASP (43 atoms): 1,916 s on 16 vCPUs (Intel Xeon).", "single points on a molecule, up to PBE0, in VASP (43 atoms): 2,576 s on 16 vCPUs (Intel Xeon)."]}